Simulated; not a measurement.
{"formula": "K2UO4", "space_group": "I4/mmm", "property": "orbital make-up of the electronic states", "method": {"name": "r²SCAN, with Löwdin's projections of the states", "program": "our DFT code", "known_error": "In our tests on 61 crystals, our DFT code and VASP agreed within 0.05 eV on a centre and 1 point on a share nine times in ten, but another choice of orbitals often changes a share by 10 to 60% of itself, and typically moves a centre by 0.1 eV, or by 0.3 for an early metal's d and 0.7 for a metal's p."}, "notes": ["Our DFT code projects the states on free atoms' orbitals, made orthogonal by Löwdin's method, and our own script averages over energy, so counts and shares are approximate.", "A shell's centre is the mean energy of the middle 80% of its filled states, over all its element's atoms, and its marks are the means around their 10% and 90% points. Its count includes its share of the bonds, so a formally empty shell has one too.", "What a shell has below the lowest energy that is counted, as in the 2s bands of N, O and F, is left out, so its count can be short.", "Energies are from the valence-band top, and states are counted down to −12 eV, or −17 for K 3p. A shell may have gaps between its marks, so its centre is a mean and needn't be a level. Weight in a distant band can pull a mark far out, and the centre too.", "In reality the 5f states of U are much changed by spin–orbit coupling and by correlation, which are left out, so their figures are only a rough guide.", "The shares of the highest filled and the lowest empty state are means over any states that are degenerate with them. Those within 0.3 eV can differ, since a flatter band nearby can outweigh that state.", "The rest of the states lies in shells that aren't named, such as most elements' outer s, or in no orbital, as between the atoms. Most metals' empty p shells aren't projected on, so their neighbours' counts and shares take in part of that weight.", "The d shell of U is wide enough to take in part of the neighbours' states, so its weight in the filled states can be too high.", "The remaining notes are on the crystal's structure and ground state.", "Where empty 5f levels set the gap, that in r²SCAN can be far narrower than a hybrid functional's, and we haven't tested it against measurement.", "With spin–orbit coupling a gap in r²SCAN is usually too narrow, so it needn't be nearer the real one than the gap without."], "values": {"filled_shells": {"K 3p": {"electrons_per_atom": 6.0, "centre_eV": -12.31, "lower_mark_eV": -12.5, "upper_mark_eV": -12.1}, "U 6d": {"electrons_per_atom": 1.7, "centre_eV": -3.15, "lower_mark_eV": -3.8, "upper_mark_eV": -2.3}, "U 5f": {"electrons_per_atom": 2.5, "centre_eV": -1.88, "lower_mark_eV": -2.8, "upper_mark_eV": -0.5}, "O 2p": {"electrons_per_atom": 4.6, "centre_eV": -2.08, "lower_mark_eV": -3.5, "upper_mark_eV": -0.6}}, "shares_within_0.3_eV_of_the_valence_band_top_percent": {"O 2p": 78, "U 5f": 12, "the rest": 10}, "shares_within_0.3_eV_of_the_conduction_band_bottom_percent": {"U 5f": 99}, "shares_of_the_highest_filled_state_percent": {"O 2p": 77, "U 5f": 12, "the rest": 11}, "shares_of_the_lowest_empty_state_percent": {"U 5f": 100}}, "structure": {"cell": {"a": 4.34, "c": 13.2}, "sites": [["K", "4e", 0, 0, 0.3491], ["U", "2a", 0, 0, 0], ["O", "4c", 0, 0.5, 0], ["O", "4e", 0, 0, 0.146]], "relaxed_in": "r²SCAN", "starting_structure": "a measured one from the Crystallography Open Database"}, "ground_state": {"method": "r²SCAN", "program": "our DFT code", "energy_above_hull_meV_per_atom": 0, "magnetic_order": "none"}, "notes_on_the_results": {"notes": ["The highest energy at which K 3p holds most of the states is −12.01 eV, and the next band begins 7.70 eV above that."]}, "run_times": {"this_property": ["Our DFT code, r²SCAN single point with density of states (7 atoms, 6×6×6 k-mesh, 14×14×14 k-mesh for the density of states): 9 s on 16 vCPUs (AMD EPYC)."]}}